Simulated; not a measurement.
{"formula": "SrRuO4", "space_group": "I4_1/a", "property": "vacancy", "of": {"defect": "Ru vacancy", "charge": 0}, "method": {"name": "r²SCAN supercell, relaxed in a fixed cell", "program": "our DFT code", "known_error": "In 25 pure metals the vacancy's energy was 0.3 eV from the measured one on average and up to 1.1 eV off, and five vacancies other than O's in compounds with a gap were 0.2 to 1.1 eV too low; no alloy or metallic compound was checked, and of magnetic compounds only two oxides, whose O vacancies were 0.3 and 0.9 eV too high."}, "notes": ["Those differ slightly, which adds to the error of any difference between the runs, and can by itself fail a check.", "It is in an antiferromagnetic supercell of 72 atoms that repeats every 10.4 Å.", "In the compound the chemical potential of Ru is at most its element's, and wherever it is lower, the vacancy costs less by as much.", "Only the neutral defect was calculated, though in a crystal with a gap a charged one may cost less.", "The remaining notes are on the crystal's structure and ground state.", "r²SCAN can choose the wrong magnetic order, or give one to a crystal that really has none."], "caution": "The crystal's structure or ground state is in some doubt; see the notes after the results.", "structure": {"origin_choice": 2, "cell": {"a": 5.379, "c": 12.095}, "sites": [["Sr", "4a", 0, 0.25, 0.125], ["Ru", "4b", 0, 0.25, 0.625], ["O", "16f", 0.1367, 0.0101, 0.7052]], "relaxed_in": "r²SCAN", "starting_structure": "a calculated one from the Open Quantum Materials Database"}, "values": {"formation_energy_with_its_atom_put_in_its_element_eV": 6.19, "the_same_with_no_atom_moved_eV": 12.01, "element_as": "hcp Ru (space group P6_3/mmc)", "change_of_net_moment_muB": 2.0}, "ground_state": {"method": "r²SCAN", "program": "our DFT code", "energy_above_hull_meV_per_atom": 0, "magnetic_order": "antiferromagnetic"}, "notes_on_the_results": {"notes": ["Relaxing moves the nearest atoms: 4 O by between 1.15 Å inwards and 0.73 Å outwards. That counts only the distance from the site, and the whole move is up to 2.15 Å. The distances that shorten by 0.4 Å or more, to under 3.6 Å, are 1 O–Ru from 3.11 to 1.84 Å, 1 O–O from 2.97 to 1.33 Å, 1 O–O from 2.86 to 1.35 Å, 1 O–Ru from 3.11 to 2.40 Å, 1 O–Sr from 3.82 to 3.00 Å, 1 O–Sr from 5.34 to 3.29 Å and 7 more, which may include new bonds.", "The crystal's gap in r²SCAN is 0.89 eV, and the vacancy leaves 1.0 empty states in it, about 0.4 eV above the valence band. Further empty levels lie down to about 0.2 eV under the conduction band.", "A learned potential (PET-OMat) gave DFT its first guess. It also pushed the atoms around this vacancy to look for other minima, and the lowest that it reached in that way led DFT to a higher form. Five further starting structures for DFT had a new bond or two between the vacancy's anions, or one anion moved into the empty site. One of the second kind gave the lowest form. Also relaxed: the same site from a pushed guess, 0.08 eV higher (its largest move is O's 1.18 Å and its shortest new contact is O–O at 1.21 Å); the same site from a starting structure with bonded anions, 0.15 eV higher (its largest move is O's 1.17 Å and its shortest new contact is O–O at 1.31 Å); the same site from a starting structure with bonded anions, 0.43 eV higher (its largest move is O's 1.29 Å and its shortest new contact is O–O at 1.31 Å); the same site from a starting structure with bonded anions, 0.67 eV higher; the same site from its first guess, 0.67 eV higher; the same site from a starting structure with bonded anions, 0.95 eV higher; the same site from the undistorted crystal, 1.61 eV higher.", "The remaining notes are on the crystal's structure and ground state.", "An estimate puts this formula's other structure higher. It rests on a stored DFT result in VASP's r²SCAN, shifted by a fit to the scale of our DFT code's r²SCAN. Only the shift depends on a structure that a learned potential relaxed.", "Without a U, the gap in r²SCAN of a compound with moments on an open d shell can be several times too narrow.", "The ground state leaves out spin–orbit coupling, which is strong on Ru, and can change or remove the moments, and with them the order and any gap."]}, "run_times": {"this_property": ["The learned potential PET-OMat, relaxations of a supercell with a vacancy (71 atoms, 1 defect position): 94 s on 16 vCPUs (AMD EPYC).", "Our DFT code, r²SCAN relaxation in a fixed cell, 2 runs (71 atoms, 12 k-points, spin-polarised): 7 s (6 steps) and 13 s (15 steps) on one H100 GPU.", "Our DFT code, r²SCAN relaxation in a fixed cell (71 atoms, 12 k-points, spin-polarised, 16 steps): 3.5 min on 16 vCPUs (AMD EPYC).", "Our DFT code, r²SCAN single point, 5 runs (spin-polarised): from 48 s (24 atoms, 36 k-points) to 5.2 min (71 atoms, 12 k-points) on 4 vCPUs, summing to 15 min.", "Our DFT code, r²SCAN single point (71 atoms, 45 k-points, spin-polarised): 9 s on one H100 GPU.", "Our DFT code, r²SCAN single point (71 atoms, 12 k-points, spin-polarised): 4.2 min on 16 vCPUs (AMD EPYC).", "Our DFT code, r²SCAN relaxation in a fixed cell, 6 runs (12 k-points, spin-polarised): from 99 s (72 atoms, 6 steps) to 5.7 min (71 atoms, 20 steps) on 16 vCPUs (AMD EPYC), summing to 26 min.", "Our DFT code, r²SCAN single point, 3 runs (71 atoms, spin-polarised): from 2.5 min (12 k-points) to 4.1 min (45 k-points) on 16 vCPUs (AMD EPYC), summing to 9.7 min.", "Together these used 13 vCPU-hours and 29 s of an H100.", "Its runs, timed or not, include those on the perfect crystal, but not any shared ones behind its element's energy."]}}